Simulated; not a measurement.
{"formula": "Sr4CuRh2O9", "space_group": "C2", "property": "relaxed structure and formation energy", "method": {"name": "r²SCAN", "program": "dft", "known_error": "On oxides and halides in our tests, it missed measured formation enthalpies by 0.07 eV per atom and volumes by 1% on average. Its competing phases and elements may have used any of our builds. Put on one zero, their energies agreed within 0.13 meV per atom in nine of ten, but about one magnetic run in fifty ended in another state."}, "notes": ["A learned potential took the relaxation's first steps, and DFT finished it. No distortion of lower symmetry was looked for, except any that an order of spins or orbitals brings, so the crystal may be unstable against one.", "The hull is built from a list of measured and predicted phases of these elements, in the same method. Most of those were relaxed by a learned potential and then loosely by DFT, which in a few left the potential's cell as it was.", "In our tests the cohesive energies of 22 transition metals missed by 0.4 eV per atom on average, and a compound carries its elements' errors in proportion.", "The states at the Fermi level are averaged over about 0.1 eV.", "A label such as Sr1 counts that element's sites, in the structure's order.", "The formation energy is relative to fcc Sr (ferromagnetic in r²SCAN, unlike the real metal; the moments lower that metal by about 8 meV per Sr atom), fcc Cu, fcc Rh and O₂ molecules.", "Our list of phases has no other structure of this formula, so none was compared.", "r²SCAN binds monovalent Cu in oxides too weakly against divalent Cu and the metal, by about 0.1 eV for each Cu atom in our test against measurement. So it makes Cu₂O unstable against CuO and Cu, though the real one is stable.", "Without a U, r²SCAN can turn an insulating oxide or halide with moments into a metal.", "The calculation leaves out spin–orbit coupling, which is strong on Rh, and can change or remove the moments, and with them the order and any gap.", "r²SCAN can give a metal moments that are too large, or that the real one lacks, and can choose the wrong order."], "caution": "Some of these results are doubtful; see the notes after them.", "structure": {"cell": {"a": 16.664, "b": 9.705, "c": 8.03, "beta": 90.47}, "sites": [["Sr", "2a", 0, 0, 0], ["Sr", "2b", 0, 0.0297, 0.5], ["Sr", "4c", 0.0152, 0.6756, 0.2502], ["Sr", "4c", 0.1509, 0.1693, 0.25], ["Sr", "4c", 0.1627, 0.2037, 0.7579], ["Sr", "4c", 0.1665, 0.5151, 0.4978], ["Sr", "4c", 0.1852, 0.528, 0.0073], ["Cu", "2a", 0, 0.4169, 0], ["Cu", "4c", 0.1686, 0.7904, 0.7655], ["Rh", "4c", 0.0007, 0.3521, 0.6611], ["Rh", "4c", 0.166, 0.8544, 0.1017], ["Rh", "4c", 0.1672, 0.8584, 0.4261], ["O", "2b", 0, 0.5175, 0.5], ["O", "4c", 0.0051, 0.1777, 0.7806], ["O", "4c", 0.0802, 0.4286, 0.1834], ["O", "4c", 0.0789, 0.4361, 0.8193], ["O", "4c", 0.0793, 0.9174, 0.2618], ["O", "4c", 0.0828, 0.2824, 0.5007], ["O", "4c", 0.0912, 0.7573, 0.9442], ["O", "4c", 0.0941, 0.7655, 0.5825], ["O", "4c", 0.1561, 0.025, 0.9717], ["O", "4c", 0.1599, 0.0277, 0.5422], ["O", "4c", 0.177, 0.6865, 0.2659], ["O", "4c", 0.2467, 0.7941, 0.5905], ["O", "4c", 0.2484, 0.7828, 0.944], ["O", "4c", 0.2459, 0.9468, 0.2616]], "relaxed_in": "r²SCAN", "before_relaxation": {"source": "a guess, made by putting other elements into another crystal's structure, and relaxing or resizing it with learned potentials", "space_group": "C2", "cell": {"a": 16.577, "b": 9.7, "c": 8.145, "beta": 90.16}, "sites": [["Sr", "2a", 0, 0, 0], ["Sr", "2b", 0, 0.0264, 0.5], ["Sr", "4c", 0.0161, 0.6735, 0.2541], ["Sr", "4c", 0.1484, 0.1656, 0.2535], ["Sr", "4c", 0.1596, 0.2002, 0.7536], ["Sr", "4c", 0.1737, 0.5158, 0.4938], ["Sr", "4c", 0.1881, 0.5278, 0.0066], ["Cu", "2a", 0, 0.4163, 0], ["Cu", "4c", 0.1678, 0.7906, 0.7635], ["Rh", "4c", 0.001, 0.355, 0.6627], ["Rh", "4c", 0.1662, 0.8513, 0.098], ["Rh", "4c", 0.1683, 0.8541, 0.4247], ["O", "2b", 0, 0.5207, 0.5], ["O", "4c", 0.0047, 0.1726, 0.7724], ["O", "4c", 0.077, 0.428, 0.1703], ["O", "4c", 0.0769, 0.4319, 0.8317], ["O", "4c", 0.0806, 0.9112, 0.2612], ["O", "4c", 0.0831, 0.2907, 0.4991], ["O", "4c", 0.0911, 0.7606, 0.9353], ["O", "4c", 0.0949, 0.7685, 0.5884], ["O", "4c", 0.1562, 0.0285, 0.9765], ["O", "4c", 0.1625, 0.0307, 0.5345], ["O", "4c", 0.1771, 0.6824, 0.2606], ["O", "4c", 0.245, 0.7921, 0.5969], ["O", "4c", 0.2461, 0.7828, 0.9317], ["O", "4c", 0.2477, 0.9375, 0.258]]}}, "values": {"formation_energy_eV_per_atom": -2.055, "energy_above_hull_meV_per_atom": 0, "cohesive_energy_eV_per_atom": 5.02, "band_gap_eV": 0.0, "states_at_fermi_level_per_eV_per_atom": 0.27, "unenhanced_sommerfeld_coefficient_mJ_per_K2_per_mol_of_atoms": 0.64, "density_g_per_cm3": 5.86, "volume_Å3_per_atom": 13.53, "magnetic_order": "ferrimagnetic", "kind_of_order_is_decided_in_this_method": false, "net_moment_μB_per_formula_unit": 1.67, "dimensions_of_bonding": 3, "is_polar": true, "nearest_neighbours_Å": {"Rh–O": 1.89, "Cu–O": 1.92, "Sr–O": 2.43}, "neighbours": {"Sr1 and Sr5": "8 O at 2.43 to 2.91 Å [more O from 3.31 Å]", "Sr2": "10 O at 2.58 to 3.08 Å", "Sr3": "9 O at 2.43 to 3.09 Å", "Sr4": "9 O at 2.45 to 2.83 Å", "Sr6": "10 O at 2.50 to 3.11 Å", "Sr7": "8 O at 2.46 to 2.77 Å", "Cu1": "4 O (2 at 1.97 and 2 at 1.98 Å) [CuO₄ square, angles 84 to 95°]", "Cu2": "5 O (4 at 1.92 to 1.96 and 1 at 2.82 Å) and 2 Rh at 2.77 and 2.80 Å [CuO₄ square, angles 83 to 97°; 1 more O at 2.92 Å]", "Rh1": "6 O at 1.95 to 2.06 Å [RhO₆ octahedron, angles 82 to 96°]", "Rh2 and Rh3": "6 O at 1.89 to 2.11 Å and 1 Rh at 2.61 Å [RhO₆ octahedron, uneven bonds, angles 81 to 98°]", "O1, O5, O6, O11 and O14": "2 Rh at 2.00 to 2.11 Å (76 to 80° apart) and 4 Sr at 2.50 to 2.81 Å", "O2 and O10": "1 Rh at 1.89 to 1.95 Å and 4 Sr at 2.43 to 2.92 Å", "O3, O4, O7 and O13": "1 Cu at 1.95 to 1.98 Å, 1 Rh at 1.99 to 2.00 Å (Cu–O–Rh 89 to 90°) and 4 Sr at 2.46 to 3.07 Å", "O8": "1 Cu at 1.93 Å, 1 Rh at 1.97 Å (Cu–O–Rh 92°) and 4 Sr (1 at 2.43 and 3 at 2.80 to 3.09 Å)", "O9": "1 Rh at 1.96 Å, 4 Sr at 2.44 to 2.65 Å and 1 Cu at 2.82 Å", "O12": "1 Cu at 1.92 Å, 1 Rh at 1.96 Å (Cu–O–Rh 92°) and 3 Sr (1 at 2.45, 1 at 2.69 and 1 at 3.11 Å)"}, "shortest_distances_of_other_pairs_Å": {"Rh–Rh": 2.59, "Sr–Rh": 3.13, "Sr–Cu": 3.21, "Sr–Sr": 3.5}, "lowest_mixture_of_other_formulas": [{"formula": "Sr3CuRhO6", "space_group": "C2/c", "share_of_atoms": 0.688, "formation_energy_eV_per_atom": -2.131, "structure_is_from": "the Materials Project"}, {"formula": "SrRhO3", "space_group": "Cmcm", "share_of_atoms": 0.312, "formation_energy_eV_per_atom": -1.853, "structure_is_by_analogy": true}], "energy_above_that_mixture_meV_per_atom": -11}, "notes_on_the_results": {"notes": ["Through its 8 to 10 O, each Sr shares faces with 4 to 6 Sr and 2 to 4 Rh, edges with 2 to 4 Sr, 0 to 3 Cu and 0 to 1 Rh, and corners with 4 to 6 Sr, 0 to 3 Cu and 2 to 4 Rh. Through its 4 O, Cu1 shares edges with 4 Sr and 2 Rh, and corners with 8 Sr. Through its 5 O, Cu2 shares a face with 1 Rh, edges with 6 Sr and 1 Rh, and corners with 7 Sr. Through its 6 O, Rh1 shares faces with 6 Sr and 1 Rh, an edge with 1 Cu, and corners with 6 Sr. Through its 6 O, Rh2 shares faces with 6 Sr, 1 Cu and 1 Rh, and corners with 6 Sr. Through its 6 O, Rh3 shares faces with 5 Sr and 1 Rh, edges with 1 Sr and 1 Cu, and corners with 6 Sr.", "The relaxed crystal is itself among the listed phases, one built by analogy with a form of Sr₄FeRh₂O₉.", "The magnetic order is undecided, since the lowest states are too close to rank with confidence.", "Its Fermi level lies about 0.6 eV below a gap of about 0.4 eV, with 6 holes between them for every 48 atoms."]}, "run_times": {"relaxation_and_ground_state": ["The learned potential PET-MAD, first guess at the structure, which DFT may not use (48 atoms): 16 s on 4 vCPUs (AMD EPYC).", "r²SCAN single point, 75 runs: from 30 s (48 atoms, 48 k-points, light settings) to 7.5 min (96 atoms, 72 k-points, spin-polarised) on 16 vCPUs (AMD EPYC), summing to 2.0 h.", "r²SCAN relaxation, 6 runs (spin-polarised): from 2.5 min (48 atoms, 72 k-points, 5 steps) to 4.9 min (96 atoms, 36 k-points, 8 steps) on 16 vCPUs (AMD EPYC), summing to 21 min.", "r²SCAN single point with band energies, 2 runs (48 atoms, 144 k-points, spin-polarised): 3.6 min (bands at 38 k-points) and 5.7 min (bands at 115 k-points) on 16 vCPUs (AMD EPYC).", "Together these used 39 vCPU-hours."]}}